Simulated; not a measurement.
{"formula": "LiRu2(P2O7)2", "space_group": "P-1", "property": "a calculation that gave no result", "of": {"calculation": "a sum over the Fermi surface"}, "method": {"name": "a sum over the Fermi surface, for the crystal as relaxed in r²SCAN", "program": "dft"}, "notes": ["The remaining notes are on the crystal's structure and ground state.", "Without a U, r²SCAN can turn an insulating oxide or halide with moments into a metal.", "r²SCAN can give a metal moments that are too large, or that the real one lacks, and can choose the wrong order."], "caution": "The crystal's structure or ground state is in some doubt; see the notes after the results.", "structure": {"cell": {"a": 4.796, "b": 6.851, "c": 8.07, "alpha": 91.65, "beta": 92.09, "gamma": 107.19}, "sites": [["Li", "1a", 0, 0, 0], ["Ru", "1b", 0, 0, 0.5], ["Ru", "1e", 0.5, 0.5, 0], ["P", "2i", 0.0298, 0.6419, 0.7637], ["P", "2i", 0.3848, 0.7614, 0.3037], ["O", "2i", 0.1369, 0.8207, 0.6557], ["O", "2i", 0.125, 0.3041, 0.0849], ["O", "2i", 0.186, 0.8992, 0.307], ["O", "2i", 0.1998, 0.5335, 0.3446], ["O", "2i", 0.2818, 0.5596, 0.809], ["O", "2i", 0.377, 0.2003, 0.5593], ["O", "2i", 0.4881, 0.7591, 0.1268]], "relaxed_in": "r²SCAN", "starting_structure": "a calculated one from the Materials Project"}, "ground_state": {"method": "r²SCAN", "program": "dft", "energy_above_hull_meV_per_atom": 8, "magnetic_order": "ferromagnetic"}, "notes_on_the_results": {"notes": ["The sums over the Fermi surface didn't settle. Its pockets are too small for the densest k-meshes that were used.", "The remaining notes are on the crystal's structure and ground state.", "The ground state leaves out spin–orbit coupling, which is strong on Ru, and can change or remove the moments, and with them the order and any gap."]}, "run_times": {"this_calculation": ["r²SCAN single point with band energies, 23 runs (21 atoms, 432 k-points, spin-polarised): from 54 s (bands at 163 k-points) to 2.7 min (bands at 712 k-points) on 16 vCPUs, summing to 41 min.", "BoltzTraP2, band interpolation and Boltzmann transport, 3 runs (21 atoms, 4 bands): from 2 s (463 irreducible k-points) to 8 s (1,198 irreducible k-points) on 4 vCPUs (AMD EPYC), summing to 13 s.", "BoltzTraP2, band interpolation and Boltzmann transport, 2 runs (21 atoms, 4 bands): 24 s (3,459 irreducible k-points) and 3.8 min (9,964 irreducible k-points) on 32 vCPUs (Intel Xeon).", "Together these used 13 vCPU-hours."]}}